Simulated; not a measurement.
{"title": "BH₃(g) → BH₂* + H*, at neighbouring atoms of two dimers in one row (bare Si and bare Si) on otherwise H-covered Si(001)-2×1", "sort": "dissociative adsorption", "process": "epitaxy on Si from the vapour, or its doping, pretreatment or contamination", "equation": "BH₃(g) → BH₂* + H*", "surface": "H-covered Si(001)-2×1: rows of dimers, eight to a cell. Each dangling bond bears H, except at the reacting site. The site is neighbouring atoms of two dimers in one row (Si and Si), which are bare. What it costs to uncover a site isn't counted. In the equation, * marks a group on the surface.", "molecules": ["borane"], "series": [{"series": "dissociative adsorption, as the cover of the other sites changes (reaction: BH₃(g) → BH₂* + H*; crystal: Si; face: (001)-2×1; at neighbouring atoms of two dimers in one row (bare Si and bare Si))", "what_changes": "the cover of the other sites", "here": "H"}, {"series": "dissociative adsorption, as the site changes (reaction: BH₃(g) → BH₂* + H*; crystal: Si; face: (001)-2×1; cover of the other sites: H)", "what_changes": "the site", "here": "at neighbouring atoms of two dimers in one row (bare Si and bare Si)"}, {"series": "dissociative adsorption, as the reaction changes (crystal: Si; face: (001)-2×1; cover of the other sites: H; at neighbouring atoms of two dimers in one row (bare Si and bare Si))", "what_changes": "the reaction", "here": "BH₃(g) → BH₂* + H*"}], "method": {"slab": "The slab has 7 atomic layers, and was built at the bulk's r²SCAN+rVV10 lattice constants. Its lowest two layers are held, as is the underside's ending of H. The top's reconstruction and cover were chosen, and weren't tested against others. For this record DFT relaxed all but the 64 held atoms of the slab's 158 (Si₁₁₂H₄₆), in a periodic cell of 15.37 by 15.37 Å at 90° (2.36 nm²) that is 25 Å high.", "dft": "Plane-wave PAW DFT in our DFT code, with a cutoff of 510 eV (around which the plane waves fade out), the single k-point (0.25, 0.25), Gaussian smearing of 0.02 eV and a dipole correction. Each gas is one molecule in a box, at the same cutoff. Structures were converged on r²SCAN+rVV10's own forces, to 0.03 eV/Å unless a doubt says otherwise, by our optimiser, in which a learned potential only chooses the next point. Each energy is then a single point with a search for lower electronic states, magnetic ones included. The values in HSE06-D3(BJ), rev-vdW-DF2, RPBE and ωB97M-V are such single points on r²SCAN+rVV10's structures, and not those methods' own minima or saddles. RPBE has no dispersion term, so can put a state that dispersion binds, as it does a large adsorbed molecule, far too high.", "search": "Paths were searched with the potential PET-MAD (PET-MAD-S 1.6, learned from r²SCAN without spin), with D3(BJ) added. From 2 choices of reacting atoms it relaxed 96 poses with the bonds half made, tried to climb from 2 of them to saddles, and drove the bonds from 10 other starts, and found 9 paths, repeats included. One of the lowest paths was then tried in DFT. A lower path, or another reaction altogether, may exist. Any barrier between the gas and the path's start wasn't searched for in DFT.", "zero_point_terms": "They are harmonic, from the vibrations of 13 atoms at and around the reacting bonds, with all the others held. Each is for r²SCAN+rVV10's own states, and needn't suit a method whose value is between others."}, "known_errors": ["This sort of step missed our check against measurements. Against 3 measured activation energies of hydrides' and HCl's sticking on Si(001) and Ge(001), with zero-point terms added and the lowest of our mechanisms for each, r²SCAN+rVV10 was off by 0.33 eV on average (98% of their mean size), and too low in each. On the same structures the error was 0.26 eV (77%) in HSE06-D3(BJ), 0.21 eV (62%) in rev-vdW-DF2, 0.19 eV (57%) in RPBE. An apparent activation energy of sticking is only a rough measure of the saddle's energy from the gas.", "In 94 random steps of this kind, a second search with two to four times the tries found a path more than 0.1 eV lower, or one with no barrier, in 6, where barriers averaged 1.0 eV. Six slower ones hadn't ended, and neither search can find a mechanism that wasn't among its routes.", "On our structures, mostly of non-metals, VASP's single points repeated 133 of r²SCAN+rVV10's barriers to 0.008 eV on average (1% of their mean size), and 159 reaction energies to 0.012 eV (1%). A finer k-mesh moved such values by under 0.01 eV on average (under 1%), and by 0.17 eV at most.", "Energies are electronic ones, extrapolated to no smearing, with no zero-point, thermal or entropy terms and no spin–orbit coupling. They hold for this slab and coverage, and the slab's size wasn't varied for this case."], "reacting_bonds": {"site_and_mechanism": "BH₂ goes to a surface Si atom and H to the other", "bonds_to_form": ["B159–Si15", "H160–Si11"], "bonds_to_break": ["B159–H160"]}, "outcome": "No barrier was found along this path. DFT followed it downhill to the reacted state. It starts 0.13 eV below the reactants apart, with the gas's nearest atom 3.3 Å from one of the surface's.", "values": [{"quantity": "barrier from the path's start to its end", "definition": "No saddle was found, in r²SCAN+rVV10. The other methods didn't test that.", "eV": {"r²SCAN+rVV10": 0.0}}, {"quantity": "reaction energy", "definition": "The energy of the path's end less that of the reactants apart. It's negative where the step releases energy. The product is the minimum in which this path ends, and may not be the lowest.", "eV": {"r²SCAN+rVV10": -2.38, "HSE06-D3(BJ)": -2.4, "rev-vdW-DF2": -2.37, "RPBE": -1.95, "ωB97M-V": -2.61}, "agreement": "The slab's 4 methods with dispersion agree on the sign, and span 0.24 eV, or 10% of r²SCAN+rVV10's value. RPBE, without dispersion, has the same sign as r²SCAN+rVV10.", "zero_point_term_to_add_eV": {"r²SCAN+rVV10": 0.08}}], "states": {"about": "All of these are r²SCAN+rVV10's, unless a key names another method. An atom's number is its place in the cell, and a bonded neighbour is any atom within about 1.3 times the sum of the covalent radii, which at a saddle can be a mere contact. Energies count from the surface before the step, with any arriving gas far away. Stiff vibrations are the harmonic ones above 1300 cm⁻¹, of the atoms around the reacting bonds alone. Bader's charges are left out where their basins were doubtful, and on a slab with covalent bonds between like atoms, where their signs can mislead. Löwdin's are on another scale, and are too positive by the electrons that their orbitals miss, as their mean shows. Atoms' moments are Hirshfeld's. A slab's gap and edges are those of the whole thin slab at its k-points, surface states and underside included, so they aren't the material's own. Those points omit Γ, so they can overstate even the slab's gap, and serve only to compare states. Where a molecule has no bound empty level, its LUMO is a state of its box. The dipole is the whole cell's, and is positive where its positive end is on top.", "in_order": [{"state": "the surface before the step", "is": "a minimum", "stiff_vibrations_per_cm": [2157, 2160], "bonded_neighbours_Å": {"Si11": "Si27 2.34, Si23 2.34, Si12 2.40", "Si15": "Si31 2.34, Si27 2.34, Si16 2.40"}, "loewdin_charges_e": {"Si11": 0.03, "Si15": 0.02, "mean of all atoms": 0.04}, "moments_muB": {"cell": 0.0, "Si15": -0.57, "Si11": 0.57}, "gap_eV": {"r²SCAN+rVV10": 1.24, "HSE06-D3(BJ)": 1.55}, "band_edges_from_the_vacuum_eV": {"r²SCAN+rVV10": {"highest_filled": -5.13, "lowest_empty": -3.89}, "HSE06-D3(BJ)": {"highest_filled": -5.3, "lowest_empty": -3.74}}, "dipole_e_Å": 0.19}, {"state": "the arriving gas", "is": "a molecule of BH₃", "lengths_Å": {"B159–H160": 1.19}, "stiff_vibrations_per_cm": [2560, 2691, 2692], "bonded_neighbours_Å": {"B159": "H161 1.19, H162 1.19, H160 1.19", "H160": "B159 1.19"}, "loewdin_charges_e": {"B159": 0.02, "H160": 0.06, "mean of all atoms": 0.05}, "homo_lumo_gap_eV": {"r²SCAN+rVV10": 6.27, "HSE06-D3(BJ)": 7.17}}, {"state": "the path's start", "is": "no minimum, but the point from which DFT's free relaxation began, as the potential's search placed it", "energy_eV": -0.13, "lengths_Å": {"B159–Si15": 3.99, "H160–Si11": 3.34, "B159–H160": 1.19}}, {"state": "the path's end", "is": "a minimum", "energy_eV": -2.38, "lengths_Å": {"B159–Si15": 1.92, "H160–Si11": 1.49, "B159–H160": 3.1}, "stiff_vibrations_per_cm": [2158, 2161, 2187, 2546, 2654], "bonded_neighbours_Å": {"Si11": "H160 1.49, Si23 2.35, Si27 2.37, Si12 2.41", "Si15": "B159 1.92, Si31 2.34, Si16 2.39, Si27 2.48", "B159": "H162 1.19, H161 1.20, Si15 1.92, Si27 2.47", "H160": "Si11 1.49"}, "loewdin_charges_e": {"Si11": 0.19, "Si15": 0.25, "B159": -0.4, "H160": -0.04, "mean of all atoms": 0.04}, "gap_eV": {"r²SCAN+rVV10": 1.89, "HSE06-D3(BJ)": 2.35}, "dipole_e_Å": 0.12, "other_bonds_since_the_reactants": "Si27–B159 formed"}]}, "structures": {"about": "Positions in Å of the reacting groups and the atoms that hold them, with the vacuum along +z. The slab is periodic in its plane, so two bonded atoms may be printed a cell apart. The minima and saddles are r²SCAN+rVV10's.", "the path's start": "Si11 8.43 7.68 14.92; Si12 10.82 7.68 14.99; Si15 8.42 11.54 14.97; Si16 10.83 11.53 15.00; Si23 7.79 5.75 13.75; Si27 7.76 9.62 13.80; Si31 7.79 13.46 13.77; B159 8.05 9.90 18.59; H160 8.73 9.30 17.82; H161 6.86 9.84 18.50; H162 8.55 10.53 19.47", "the path's end": "Si11 8.40 7.62 14.99; Si12 10.81 7.68 14.99; Si15 8.47 11.65 15.02; Si16 10.86 11.55 14.99; Si23 7.80 5.74 13.73; Si27 7.76 9.60 13.84; Si31 7.80 13.47 13.72; B159 7.34 10.52 16.09; H160 7.88 7.48 16.37; H161 6.15 10.61 15.97; H162 7.81 9.77 16.88"}, "run_times": ["relaxations with the learned potential PET-MAD and D3(BJ) (158 atoms): 51 s on 8 vCPUs (AMD EPYC).", "r²SCAN+rVV10 relaxation in our DFT code, with the learned potential PET-MAD choosing the steps, 7 runs (158 to 162 atoms): 43 to 719 s each on 16 vCPUs (AMD EPYC, Intel Xeon).", "r²SCAN+rVV10 single point in our DFT code, with a search for lower electronic states, 9 runs (158 to 162 atoms): 205 to 568 s each on 16 vCPUs (AMD EPYC, Intel Xeon).", "search for the step's paths with the learned potential PET-MAD and D3(BJ) (162 atoms): 2,315 s on 16 vCPUs (AMD EPYC).", "r²SCAN+rVV10 relaxation of a molecule in our DFT code, with the learned potential PET-MAD choosing the steps (4 atoms): 18 s on 8 vCPUs (AMD EPYC).", "r²SCAN+rVV10 single point of a molecule in our DFT code, with a search for lower electronic states (4 atoms): 20 s on 8 vCPUs (AMD EPYC).", "r²SCAN+rVV10 search for saddles and their ends in our DFT code, with the learned potential PET-MAD choosing the steps (162 atoms): 1,632 s on 16 vCPUs (Intel Xeon).", "rev-vdW-DF2 single point of a molecule in our DFT code, with a search for lower electronic states (4 atoms): 9 s on 8 vCPUs (AMD EPYC).", "RPBE single point of a molecule in our DFT code, with a search for lower electronic states (4 atoms): 6 s on 8 vCPUs (AMD EPYC).", "HSE06-D3(BJ) single point of a molecule in our DFT code, with a search for lower electronic states (4 atoms): 12 s on 8 vCPUs (AMD EPYC).", "ωB97M-V single point of a molecule in our DFT code, with a search for lower electronic states (4 atoms): 25 s on 8 vCPUs (AMD EPYC).", "rev-vdW-DF2 single point in our DFT code, with a search for lower electronic states, 2 runs (158 to 162 atoms): 81 to 177 s each on 16 vCPUs (AMD EPYC).", "RPBE single point in our DFT code, with a search for lower electronic states, 2 runs (158 to 162 atoms): 69 to 117 s each on 16 vCPUs (AMD EPYC).", "HSE06-D3(BJ) single point in our DFT code, with a search for lower electronic states, 2 runs (158 to 162 atoms): 20 to 25 s each on one H200.", "ωB97M-V single point in our DFT code, with a search for lower electronic states, 2 runs (158 to 162 atoms): 65 to 78 s each on one H200.", "r²SCAN+rVV10 force constants by finite differences in our DFT code, 2 runs (158 to 162 atoms): 1,100 to 2,165 s each on 16 vCPUs (AMD EPYC).", "r²SCAN+rVV10 force constants by finite differences in our DFT code (4 atoms): 39 s on 8 vCPUs (AMD EPYC)."]}